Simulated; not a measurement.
{"formula": "HfTi3Se", "space_group": "Pnma", "property": "vacancy", "of": {"defect": "Se vacancy", "charge": 0}, "method": {"name": "r²SCAN supercell, relaxed in a fixed cell", "program": "dft", "known_error": "In 25 pure metals the vacancy's energy was 0.3 eV from the measured one on average and up to 1.1 eV off; no alloy or metallic compound was checked, and of magnetic compounds only two oxides, whose O vacancies were 0.3 and 0.9 eV too high."}, "notes": ["It is in an antiferromagnetic supercell of 80 atoms that repeats every 11.1 Å.", "In the compound the chemical potential of Se is at most its element's, and wherever it is lower, the vacancy costs less by as much.", "The values leave out spin–orbit coupling.", "The remaining notes are on the crystal's structure and ground state.", "r²SCAN can give a metal moments that are too large, or that the real one lacks, and can choose the wrong order."], "caution": "The crystal's structure or ground state is in some doubt; see the notes after the results.", "values": {"formation_energy_with_its_atom_put_in_its_element_eV": 4.27, "the_same_with_no_atom_moved_eV": 4.51, "element_as": "trigonal Se (space group P3_121)", "change_of_net_moment_muB": 3.0}, "structure": {"cell": {"a": 8.711, "b": 3.428, "c": 11.802}, "sites": [["Hf", "4c", 0.1554, 0.25, 0.0027], ["Ti", "4c", 0.0626, 0.25, 0.4158], ["Ti", "4c", 0.3291, 0.25, 0.2931], ["Ti", "4c", 0.4244, 0.25, 0.7194], ["Se", "4c", 0.1523, 0.25, 0.6275]], "relaxed_in": "r²SCAN", "starting_structure": "a calculated one from the Alexandria database"}, "ground_state": {"method": "r²SCAN", "program": "dft", "energy_above_hull_meV_per_atom": 50, "magnetic_order": "antiferromagnetic"}, "notes_on_the_results": {"notes": ["Relaxing moves the nearest atoms: 7 Ti by between 0.17 Å inwards and 0.03 Å outwards; 2 Hf by 0.07 Å outwards.", "A learned potential (PET-OMat) gave DFT its first guess, and found no other low minimum by pushing the atoms around this vacancy.", "The remaining notes are on the crystal's structure and ground state.", "In its magnetic order, a distortion shifts atoms by up to 0.01 Å, which is averaged out in the structure that is given."]}, "run_times": {"this_property": ["The learned potential PET-OMat, relaxations of a supercell with a vacancy (79 atoms, 1 defect position): 36 s on 16 vCPUs (AMD EPYC).", "r²SCAN relaxation in a fixed cell, 2 runs (12 k-points, spin-polarised): 3.9 min (80 atoms, 4 steps) and 11 min (79 atoms, 6 steps) on 16 vCPUs.", "r²SCAN single point, 3 runs (spin-polarised): from 28 s (40 atoms, 24 k-points) to 6.0 min (40 atoms, 240 k-points) on 16 vCPUs, summing to 9.3 min.", "r²SCAN single point (79 atoms, 120 k-points, spin-polarised): 38 min on 32 vCPUs (Intel Xeon).", "Together these used 27 vCPU-hours.", "Its runs, timed or not, include those on the perfect crystal, but not any shared ones behind its element's energy."]}}